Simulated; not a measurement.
{"material": "amorphous Ti₀.₈Sc₀.₂O₁.₉ on InAs", "family": "amorphous insulators on silicon, germanium and other cubic channels", "design": {"channel": "InAs", "host": "Ti", "guest": "Sc", "share": 0.2, "nitrogen": 0}, "what": "one periodic stack of amorphous Ti₀.₈Sc₀.₂O₁.₉ and InAs(001), with two interfaces", "formula": "In48Sc10Ti40As40O107", "method": "A stack is periodic, with two abrupt interfaces on InAs(001), and has no native oxide, interlayer, hydrogen or fixed charge. Both of the channel's faces end in In. The insulator has just enough extra anions to take the electrons of the faces' cut bonds. The insulator was melted and quenched between the faces by the learned potential PET-MAD, with every mass set to 25 u, under restraints that keep the channel whole, its back bonds free of anions, the anions apart and the film unpolarised. Then r²SCAN relaxed it for up to about eight steps at one k-point, with the channel's inner planes held, and lined up the two sides by the potentials at their atoms. The insulator's edges are medians over 6 cells of the glass alone, which PET-MAD quenched and r²SCAN relaxed. They are from PBE0 with 1/ε∞ of exact exchange, in one snapshot of PET-MAD's zero-point and 300 K vibrations. The channel's edges are HSE06's at r²SCAN's lattice, with the valence edge raised as spin–orbit coupling raises r²SCAN's. The code is our DFT code, but for the channel's lattice and spin–orbit shift and the glass's ε∞, which are VASP's.", "check_against_measurements": {"summary": "This method failed its check, against internal photoemission from one group on 12 channels and photoemission from seven groups on silicon. Between channels, a change in the insulator's conduction edge over the channel's valence edge was 0.68 eV off (root mean square), where 0.5 was allowed and predicting no change gives 0.70. A change of insulator was 0.69 eV off for electrons, against 0.64, and 0.87 for holes, against 0.92. Without silica, both were about twice as far off as predicting no change. Against internal photoemission, the conduction edges of insulators other than silica lay 0.5 eV too low on silicon, on average, and 0.5 eV too high on germanium. Barriers for holes were 0.7 eV too high on average, and Al₂O₃'s and HfO₂'s on silicon 0.9 to 2.3 eV too high. Nine of the alloy channels weren't compared, SiGe among them. The channel's gap, which the barrier for electrons subtracts, is unchecked, as are the density, the permittivity and the bonds.", "properties": {}}, "caveats": ["The potential feels no long-range field, and it sets where the ions near the interface end up, and so the interface's dipole. Melting eight pairs again in r²SCAN moved their mean barriers by up to 0.7 eV, and the standard errors leave that out.", "A stack has a gap if r²SCAN gives it over 0.3 eV at its one k-point. The others are averaged in, and the mean is unsound if they are the majority.", "By our own rule, a cell is partly crystallised if its cations' strongest Bragg peak is over half a perfect crystal's. Glassy ones have 0.15 to 0.4 of it, and some lie between.", "The hybrid's gaps of these glasses can miss those of real films by about 2 eV either way. Silica's is 9.9 eV against a measured 8.9 (Afanas'ev and Stesmans, 2000)."], "this_stack": {"electron_barrier_ev": 2.051, "hole_barrier_ev": 2.483, "r2scan_gap_at_one_k_point_ev": 1.239}, "mean_of_all_stacks": {"electron_barrier_ev": 2.13, "hole_barrier_ev": 2.405, "percent_with_a_gap": 100.0}, "partly_crystallised": false, "strongest_bragg_peak_of_the_cations": 0.16, "mean_atom_of_the_channel_faces": {"bonds_to_insulator_anions": 2.438, "bonds_to_insulator_cations": 0.312, "bonds_along_the_face": 0.0, "share_with_under_four_bonds": 0.062}, "largest_force_left_ev_angstrom": 0.107, "quench_ps": 14.4, "structure_from_learned_potential": {"lattice_angstrom": [[12.219, 0.0, 0.0], [0.0, 12.219, 0.0], [0.0, 0.0, 31.884]], "sites_fractional": [["In", 0.0128, 0.0249, 0.4737], ["In", 0.2731, 0.2407, 0.4779], ["In", 0.0292, 0.4976, 0.4781], ["In", 0.2434, 0.7193, 0.4872], ["In", 0.4738, 0.9407, 0.4632], ["In", 0.7845, 0.2971, 0.488], ["In", 0.4915, 0.4861, 0.4802], ["In", 0.7392, 0.6869, 0.4885], ["As", 0.1343, 0.3597, 0.4298], ["As", 0.3792, 0.112, 0.4265], ["As", 0.1277, 0.8677, 0.4365], ["As", 0.3722, 0.6183, 0.4298], ["As", 0.6311, 0.374, 0.4345], ["As", 0.8675, 0.1418, 0.4331], ["As", 0.6406, 0.8478, 0.4301], ["As", 0.8811, 0.6127, 0.4331], ["In", 0.9978, 0.2492, 0.3826], ["In", 0.2417, 0.9924, 0.3824], ["In", 0.9986, 0.7529, 0.385], ["In", 0.2486, 0.4965, 0.383], ["In", 0.5043, 0.2501, 0.3833], ["In", 0.7465, 0.0004, 0.3853], ["In", 0.497, 0.744, 0.3825], ["In", 0.7487, 0.4983, 0.3831], ["As", 0.125, 0.125, 0.3353], ["As", 0.375, 0.375, 0.3353], ["As", 0.125, 0.625, 0.3353], ["As", 0.375, 0.875, 0.3353], ["As", 0.625, 0.125, 0.3353], ["As", 0.875, 0.375, 0.3353], ["As", 0.625, 0.625, 0.3353], ["As", 0.875, 0.875, 0.3353], ["In", 0.0, 0.0, 0.2874], ["In", 0.25, 0.25, 0.2874], ["In", 0.0, 0.5, 0.2874], ["In", 0.25, 0.75, 0.2874], ["In", 0.5, 0.0, 0.2874], ["In", 0.75, 0.25, 0.2874], ["In", 0.5, 0.5, 0.2874], ["In", 0.75, 0.75, 0.2874], ["As", 0.125, 0.375, 0.2395], ["As", 0.375, 0.125, 0.2395], ["As", 0.125, 0.875, 0.2395], ["As", 0.375, 0.625, 0.2395], ["As", 0.625, 0.375, 0.2395], ["As", 0.875, 0.125, 0.2395], ["As", 0.625, 0.875, 0.2395], ["As", 0.875, 0.625, 0.2395], ["In", 0.0, 0.25, 0.1916], ["In", 0.25, 0.0, 0.1916], ["In", 0.0, 0.75, 0.1916], ["In", 0.25, 0.5, 0.1916], ["In", 0.5, 0.25, 0.1916], ["In", 0.75, 0.0, 0.1916], ["In", 0.5, 0.75, 0.1916], ["In", 0.75, 0.5, 0.1916], ["As", 0.125, 0.125, 0.1437], ["As", 0.375, 0.375, 0.1437], ["As", 0.125, 0.625, 0.1437], ["As", 0.375, 0.875, 0.1437], ["As", 0.625, 0.125, 0.1437], ["As", 0.875, 0.375, 0.1437], ["As", 0.625, 0.625, 0.1437], ["As", 0.875, 0.875, 0.1437], ["In", 0.0037, 0.9976, 0.0959], ["In", 0.246, 0.2508, 0.0943], ["In", 0.9961, 0.509, 0.093], ["In", 0.2307, 0.7664, 0.0968], ["In", 0.5005, 0.0004, 0.0946], ["In", 0.7485, 0.2515, 0.0974], ["In", 0.5056, 0.4972, 0.0971], ["In", 0.7503, 0.7494, 0.0923], ["As", 0.123, 0.3809, 0.0437], ["As", 0.3947, 0.1448, 0.0447], ["As", 0.1378, 0.903, 0.0444], ["As", 0.371, 0.6363, 0.0578], ["As", 0.6451, 0.3896, 0.0516], ["As", 0.8801, 0.133, 0.0505], ["As", 0.6248, 0.8809, 0.042], ["As", 0.8772, 0.6339, 0.0377], ["In", 0.9712, 0.2752, 0.9979], ["In", 0.3348, 0.0202, 0.9845], ["In", 0.9879, 0.7982, 0.001], ["In", 0.2956, 0.4807, 0.0116], ["In", 0.5269, 0.2775, 0.9979], ["In", 0.7424, 0.0331, 0.9999], ["In", 0.5113, 0.7234, 0.0058], ["In", 0.7552, 0.5032, 0.9872], ["O", 0.0674, 0.2304, 0.948], ["Ti", 0.7991, 0.942, 0.5491], ["O", 0.2744, 0.1811, 0.6287], ["O", 0.7802, 0.0127, 0.6846], ["Ti", 0.1184, 0.4471, 0.8117], ["Sc", 0.3875, 0.9324, 0.6682], ["O", 0.5146, 0.1385, 0.5825], ["O", 0.7229, 0.2476, 0.5447], ["O", 0.8694, 0.9159, 0.9732], ["O", 0.0132, 0.0149, 0.6482], ["O", 0.8857, 0.909, 0.799], ["Ti", 0.1657, 0.8565, 0.9171], ["O", 0.9364, 0.6462, 0.6048], ["O", 0.5407, 0.3913, 0.8381], ["O", 0.411, 0.2638, 0.7918], ["Ti", 0.8545, 0.7469, 0.6313], ["O", 0.6883, 0.5384, 0.9244], ["Sc", 0.6649, 0.4916, 0.8651], ["Ti", 0.2662, 0.4692, 0.5403], ["Ti", 0.4242, 0.698, 0.8946], ["O", 0.1144, 0.1418, 0.5022], ["Sc", 0.4476, 0.5208, 0.8173], ["O", 0.4164, 0.4245, 0.9741], ["O", 0.1363, 0.1839, 0.8622], ["Ti", 0.6769, 0.7047, 0.7901], ["O", 0.3481, 0.756, 0.6211], ["Ti", 0.0409, 0.2141, 0.8227], ["O", 0.6923, 0.005, 0.8444], ["O", 0.545, 0.693, 0.6901], ["O", 0.718, 0.7077, 0.6313], ["Ti", 0.5349, 0.5117, 0.9456], ["Ti", 0.6794, 0.1554, 0.583], ["O", 0.3846, 0.9722, 0.6053], ["O", 0.1483, 0.3709, 0.5535], ["O", 0.5571, 0.4577, 0.7078], ["O", 0.441, 0.6635, 0.9506], ["Ti", 0.9189, 0.9956, 0.9282], ["Ti", 0.8931, 0.5169, 0.5598], ["O", 0.7196, 0.8154, 0.7369], ["O", 0.6505, 0.225, 0.7173], ["O", 0.6054, 0.5846, 0.8131], ["O", 0.0375, 0.9325, 0.7282], ["O", 0.6465, 0.1905, 0.6388], ["O", 0.5401, 0.7805, 0.7768], ["Ti", 0.2829, 0.302, 0.7689], ["O", 0.1827, 0.5579, 0.5025], ["O", 0.6003, 0.3649, 0.9477], ["O", 0.901, 0.9425, 0.8742], ["O", 0.1296, 0.3022, 0.7841], ["Ti", 0.9113, 0.602, 0.8053], ["O", 0.4597, 0.0115, 0.9368], ["Ti", 0.3121, 0.3926, 0.6591], ["O", 0.5378, 0.8284, 0.5703], ["O", 0.7722, 0.8201, 0.523], ["O", 0.3453, 0.3976, 0.501], ["O", 0.3986, 0.8024, 0.5002], ["O", 0.4183, 0.6049, 0.7586], ["O", 0.3918, 0.8355, 0.7226], ["Ti", 0.2132, 0.694, 0.8444], ["Ti", 0.1367, 0.0593, 0.7511], ["O", 0.7963, 0.0729, 0.7684], ["O", 0.0554, 0.7889, 0.941], ["Ti", 0.4215, 0.1698, 0.6276], ["O", 0.6561, 0.4304, 0.6208], ["Ti", 0.0728, 0.8647, 0.6721], ["Ti", 0.0819, 0.6856, 0.5764], ["O", 0.0059, 0.7445, 0.7866], ["Ti", 0.3433, 0.6077, 0.6076], ["O", 0.1848, 0.5972, 0.5952], ["O", 0.6499, 0.161, 0.9755], ["O", 0.6944, 0.7914, 0.8312], ["O", 0.0737, 0.0063, 0.9249], ["O", 0.0741, 0.2068, 0.6055], ["O", 0.4481, 0.0562, 0.8376], ["O", 0.2836, 0.1401, 0.9367], ["O", 0.8169, 0.0875, 0.6002], ["O", 0.2578, 0.1251, 0.779], ["O", 0.8247, 0.4952, 0.8352], ["Ti", 0.1167, 0.8074, 0.7582], ["Sc", 0.6197, 0.0769, 0.6881], ["Ti", 0.7223, 0.2049, 0.7666], ["O", 0.0279, 0.1061, 0.7822], ["Ti", 0.3975, 0.0857, 0.8971], ["O", 0.0885, 0.8015, 0.6181], ["O", 0.1469, 0.566, 0.8489], ["O", 0.4664, 0.2169, 0.8886], ["O", 0.894, 0.1781, 0.8403], ["Sc", 0.6057, 0.3392, 0.6679], ["O", 0.5564, 0.8987, 0.6639], ["O", 0.7423, 0.3308, 0.8762], ["O", 0.8083, 0.6373, 0.7708], ["O", 0.5115, 0.6193, 0.5956], ["O", 0.3047, 0.3467, 0.7138], ["O", 0.4957, 0.5521, 0.8879], ["O", 0.8098, 0.3182, 0.782], ["Ti", 0.475, 0.7179, 0.5376], ["Ti", 0.0786, 0.3572, 0.6041], ["O", 0.2987, 0.1974, 0.541], ["O", 0.9042, 0.695, 0.8528], ["O", 0.8427, 0.1167, 0.9343], ["O", 0.8486, 0.8773, 0.6006], ["O", 0.3329, 0.4514, 0.5947], ["O", 0.355, 0.6178, 0.5445], ["O", 0.5591, 0.4381, 0.5378], ["O", 0.1338, 0.7595, 0.7042], ["Ti", 0.5772, 0.8488, 0.7235], ["O", 0.506, 0.8099, 0.8819], ["Ti", 0.5085, 0.2465, 0.8343], ["O", 0.3846, 0.8727, 0.8108], ["O", 0.8388, 0.355, 0.9696], ["O", 0.1686, 0.0253, 0.5815], ["Ti", 0.1496, 0.0973, 0.6447], ["O", 0.5948, 0.5768, 0.9943], ["O", 0.0255, 0.5191, 0.78], ["O", 0.2552, 0.8933, 0.958], ["O", 0.754, 0.5688, 0.5518], ["O", 0.946, 0.422, 0.5995], ["O", 0.2786, 0.4356, 0.7989], ["O", 0.3656, 0.656, 0.8373], ["O", 0.4467, 0.3107, 0.6466], ["O", 0.6596, 0.0145, 0.5552], ["O", 0.5772, 0.9873, 0.739], ["O", 0.4499, 0.088, 0.6739], ["Sc", 0.5639, 0.7538, 0.6305], ["Ti", 0.3803, 0.7601, 0.7714], ["Ti", 0.5005, 0.9861, 0.5663], ["Ti", 0.3114, 0.0053, 0.8173], ["O", 0.1961, 0.9328, 0.7781], ["O", 0.3596, 0.5416, 0.6654], ["Ti", 0.8235, 0.0314, 0.8282], ["O", 0.1666, 0.3935, 0.6475], ["O", 0.2135, 0.9479, 0.6587], ["O", 0.9121, 0.832, 0.6758], ["Ti", 0.1671, 0.1583, 0.5553], ["Sc", 0.2337, 0.8795, 0.5941], ["O", 0.0045, 0.3627, 0.8412], ["Ti", 0.8682, 0.9968, 0.639], ["Ti", 0.4723, 0.5719, 0.7064], ["O", 0.1472, 0.1315, 0.6991], ["O", 0.2296, 0.7235, 0.7836], ["Ti", 0.8477, 0.3437, 0.8365], ["O", 0.9093, 0.0018, 0.5233], ["O", 0.8949, 0.4185, 0.5123], ["O", 0.268, 0.741, 0.897], ["Ti", 0.9608, 0.8215, 0.84], ["O", 0.4389, 0.0098, 0.5195], ["O", 0.2645, 0.0054, 0.8705], ["O", 0.5759, 0.6495, 0.5057], ["Sc", 0.5604, 0.8975, 0.8338], ["Ti", 0.6216, 0.5131, 0.5773], ["O", 0.1698, 0.7806, 0.5446], ["Sc", 0.8483, 0.9236, 0.7368], ["O", 0.6322, 0.1942, 0.8096], ["Ti", 0.1438, 0.1412, 0.9172], ["Sc", 0.734, 0.2618, 0.9358], ["O", 0.1102, 0.8178, 0.855], ["O", 0.9945, 0.6061, 0.5338]]}, "structure_after_r2scan": {"lattice_angstrom": [[12.219, 0.0, 0.0], [0.0, 12.219, 0.0], [0.0, 0.0, 31.884]], "sites_fractional": [["In", 0.0036, 0.0182, 0.4739], ["In", 0.266, 0.2435, 0.48], ["In", 0.0242, 0.4969, 0.482], ["In", 0.2428, 0.7192, 0.4875], ["In", 0.4651, 0.9406, 0.4646], ["In", 0.7791, 0.2961, 0.4913], ["In", 0.4918, 0.4812, 0.4814], ["In", 0.7237, 0.7096, 0.4768], ["As", 0.129, 0.3611, 0.432], ["As", 0.375, 0.1147, 0.4284], ["As", 0.1265, 0.8664, 0.4374], ["As", 0.3702, 0.6128, 0.4312], ["As", 0.6317, 0.3712, 0.435], ["As", 0.8636, 0.142, 0.4345], ["As", 0.6301, 0.8574, 0.4267], ["As", 0.8804, 0.614, 0.4337], ["In", 0.9966, 0.2478, 0.3836], ["In", 0.2409, 0.9927, 0.3832], ["In", 0.9986, 0.7509, 0.3852], ["In", 0.2455, 0.4937, 0.3837], ["In", 0.5031, 0.2487, 0.384], ["In", 0.751, 0.0048, 0.3844], ["In", 0.4902, 0.7379, 0.3821], ["In", 0.7492, 0.4976, 0.3839], ["As", 0.125, 0.125, 0.3353], ["As", 0.375, 0.375, 0.3353], ["As", 0.125, 0.625, 0.3353], ["As", 0.375, 0.875, 0.3353], ["As", 0.625, 0.125, 0.3353], ["As", 0.875, 0.375, 0.3353], ["As", 0.625, 0.625, 0.3353], ["As", 0.875, 0.875, 0.3353], ["In", 0.0, 0.0, 0.2874], ["In", 0.25, 0.25, 0.2874], ["In", 0.0, 0.5, 0.2874], ["In", 0.25, 0.75, 0.2874], ["In", 0.5, 0.0, 0.2874], ["In", 0.75, 0.25, 0.2874], ["In", 0.5, 0.5, 0.2874], ["In", 0.75, 0.75, 0.2874], ["As", 0.125, 0.375, 0.2395], ["As", 0.375, 0.125, 0.2395], ["As", 0.125, 0.875, 0.2395], ["As", 0.375, 0.625, 0.2395], ["As", 0.625, 0.375, 0.2395], ["As", 0.875, 0.125, 0.2395], ["As", 0.625, 0.875, 0.2395], ["As", 0.875, 0.625, 0.2395], ["In", 0.0, 0.25, 0.1916], ["In", 0.25, 0.0, 0.1916], ["In", 0.0, 0.75, 0.1916], ["In", 0.25, 0.5, 0.1916], ["In", 0.5, 0.25, 0.1916], ["In", 0.75, 0.0, 0.1916], ["In", 0.5, 0.75, 0.1916], ["In", 0.75, 0.5, 0.1916], ["As", 0.125, 0.125, 0.1437], ["As", 0.375, 0.375, 0.1437], ["As", 0.125, 0.625, 0.1437], ["As", 0.375, 0.875, 0.1437], ["As", 0.625, 0.125, 0.1437], ["As", 0.875, 0.375, 0.1437], ["As", 0.625, 0.625, 0.1437], ["As", 0.875, 0.875, 0.1437], ["In", 0.005, 0.9963, 0.0958], ["In", 0.2471, 0.2488, 0.0938], ["In", 0.9977, 0.5067, 0.0932], ["In", 0.2314, 0.7666, 0.0966], ["In", 0.5026, 0.9995, 0.0944], ["In", 0.7493, 0.25, 0.0971], ["In", 0.5051, 0.4973, 0.097], ["In", 0.7516, 0.7483, 0.0924], ["As", 0.1245, 0.3792, 0.0433], ["As", 0.3968, 0.1438, 0.0452], ["As", 0.142, 0.9051, 0.0444], ["As", 0.3695, 0.6348, 0.0573], ["As", 0.6455, 0.3895, 0.0523], ["As", 0.8795, 0.129, 0.0508], ["As", 0.6279, 0.8803, 0.0415], ["As", 0.8779, 0.63, 0.0389], ["In", 0.9726, 0.27, 0.9993], ["In", 0.3404, 0.0153, 0.9855], ["In", 0.9917, 0.793, 0.0043], ["In", 0.2951, 0.4813, 0.01], ["In", 0.5264, 0.2789, 0.9983], ["In", 0.7434, 0.0337, 0.9985], ["In", 0.5133, 0.7213, 0.007], ["In", 0.7565, 0.4982, 0.9875], ["O", 0.0656, 0.2081, 0.9509], ["Ti", 0.7894, 0.9306, 0.5504], ["O", 0.2739, 0.1621, 0.6308], ["O", 0.7759, 0.0015, 0.6864], ["Ti", 0.1216, 0.4407, 0.8146], ["Sc", 0.3821, 0.9075, 0.6687], ["O", 0.5035, 0.1281, 0.582], ["O", 0.7126, 0.2389, 0.5468], ["O", 0.8788, 0.9087, 0.9739], ["O", 0.0077, 0.0076, 0.6496], ["O", 0.8864, 0.9012, 0.8005], ["Ti", 0.1687, 0.8424, 0.9208], ["O", 0.9372, 0.637, 0.607], ["O", 0.5425, 0.3845, 0.84], ["O", 0.4158, 0.2591, 0.7922], ["Ti", 0.8565, 0.7396, 0.6331], ["O", 0.6904, 0.5389, 0.9251], ["Sc", 0.668, 0.4845, 0.8664], ["Ti", 0.2632, 0.472, 0.5424], ["Ti", 0.4289, 0.6945, 0.8947], ["O", 0.1029, 0.1347, 0.5029], ["Sc", 0.45, 0.5135, 0.8191], ["O", 0.4205, 0.4228, 0.9751], ["O", 0.1369, 0.1794, 0.8653], ["Ti", 0.6804, 0.6953, 0.7912], ["O", 0.3516, 0.7521, 0.6285], ["Ti", 0.0433, 0.2083, 0.825], ["O", 0.6951, 0.9971, 0.8447], ["O", 0.5475, 0.6808, 0.6926], ["O", 0.7212, 0.7002, 0.6367], ["Ti", 0.539, 0.5126, 0.9463], ["Ti", 0.6672, 0.145, 0.5842], ["O", 0.3803, 0.9603, 0.6067], ["O", 0.143, 0.3788, 0.5551], ["O", 0.5501, 0.4444, 0.7112], ["O", 0.4479, 0.6616, 0.9509], ["Ti", 0.9221, 0.9906, 0.9298], ["Ti", 0.8891, 0.508, 0.5647], ["O", 0.7212, 0.8059, 0.7392], ["O", 0.648, 0.21, 0.7197], ["O", 0.6086, 0.5757, 0.8145], ["O", 0.036, 0.9263, 0.7304], ["O", 0.6228, 0.1711, 0.6412], ["O", 0.5416, 0.7678, 0.7789], ["Ti", 0.2844, 0.2964, 0.7707], ["O", 0.1803, 0.5615, 0.5054], ["O", 0.6058, 0.3663, 0.9489], ["O", 0.9022, 0.9362, 0.8761], ["O", 0.1309, 0.2962, 0.7868], ["Ti", 0.9155, 0.596, 0.8074], ["O", 0.4639, 0.0068, 0.9373], ["Ti", 0.3112, 0.388, 0.6609], ["O", 0.5334, 0.8189, 0.5722], ["O", 0.7589, 0.8069, 0.5263], ["O", 0.3405, 0.3986, 0.5033], ["O", 0.403, 0.7934, 0.4997], ["O", 0.4177, 0.5952, 0.7611], ["O", 0.3899, 0.8203, 0.7246], ["Ti", 0.2146, 0.688, 0.8463], ["Ti", 0.1359, 0.0537, 0.7525], ["O", 0.7994, 0.0653, 0.7695], ["O", 0.0672, 0.7679, 0.9464], ["Ti", 0.4214, 0.1526, 0.6311], ["O", 0.6432, 0.4056, 0.6243], ["Ti", 0.0708, 0.8575, 0.6729], ["Ti", 0.0805, 0.6784, 0.5764], ["O", 0.0096, 0.7391, 0.7892], ["Ti", 0.3449, 0.6035, 0.6104], ["O", 0.1866, 0.5958, 0.597], ["O", 0.6472, 0.1619, 0.9769], ["O", 0.6974, 0.783, 0.832], ["O", 0.0778, 0.9907, 0.9257], ["O", 0.0744, 0.199, 0.6051], ["O", 0.454, 0.0541, 0.8374], ["O", 0.2872, 0.133, 0.9381], ["O", 0.8049, 0.0808, 0.6025], ["O", 0.2592, 0.1212, 0.7797], ["O", 0.8274, 0.4897, 0.8366], ["Ti", 0.1172, 0.8041, 0.7594], ["Sc", 0.6118, 0.0605, 0.6913], ["Ti", 0.7266, 0.1977, 0.7679], ["O", 0.0298, 0.0965, 0.786], ["Ti", 0.4016, 0.0804, 0.8974], ["O", 0.0846, 0.7936, 0.6195], ["O", 0.1495, 0.5596, 0.8522], ["O", 0.4692, 0.2125, 0.8896], ["O", 0.8956, 0.1724, 0.8426], ["Sc", 0.5948, 0.3219, 0.6724], ["O", 0.556, 0.886, 0.6672], ["O", 0.7454, 0.3269, 0.8774], ["O", 0.8138, 0.631, 0.7724], ["O", 0.5118, 0.6094, 0.5991], ["O", 0.3023, 0.3459, 0.7167], ["O", 0.4977, 0.5479, 0.8885], ["O", 0.8155, 0.3114, 0.7824], ["Ti", 0.4785, 0.7097, 0.5373], ["Ti", 0.0778, 0.3504, 0.6052], ["O", 0.2865, 0.1945, 0.5421], ["O", 0.9072, 0.6885, 0.8552], ["O", 0.8375, 0.1076, 0.9379], ["O", 0.8426, 0.8707, 0.6024], ["O", 0.3331, 0.4503, 0.5978], ["O", 0.3565, 0.6171, 0.5476], ["O", 0.552, 0.4284, 0.5393], ["O", 0.1339, 0.7544, 0.7059], ["Ti", 0.5785, 0.8352, 0.7256], ["O", 0.5087, 0.807, 0.8813], ["Ti", 0.5119, 0.2398, 0.835], ["O", 0.3891, 0.8699, 0.811], ["O", 0.8415, 0.35, 0.9702], ["O", 0.1626, 0.0126, 0.5823], ["Ti", 0.1466, 0.0893, 0.646], ["O", 0.5985, 0.5763, 0.9955], ["O", 0.0305, 0.5138, 0.7827], ["O", 0.2614, 0.8868, 0.9597], ["O", 0.7485, 0.545, 0.5641], ["O", 0.9438, 0.4121, 0.6039], ["O", 0.2804, 0.4275, 0.8025], ["O", 0.3686, 0.6521, 0.838], ["O", 0.4365, 0.2968, 0.6505], ["O", 0.6508, 0.0062, 0.5555], ["O", 0.5757, 0.9724, 0.7435], ["O", 0.4427, 0.0667, 0.677], ["Sc", 0.5669, 0.7427, 0.6325], ["Ti", 0.3808, 0.7504, 0.7743], ["Ti", 0.4908, 0.9761, 0.5667], ["Ti", 0.3178, 0.004, 0.8169], ["O", 0.1994, 0.9285, 0.7784], ["O", 0.3578, 0.5363, 0.6684], ["Ti", 0.8262, 0.0249, 0.8291], ["O", 0.1662, 0.3827, 0.6488], ["O", 0.2086, 0.9395, 0.6599], ["O", 0.9117, 0.8236, 0.6779], ["Ti", 0.1579, 0.144, 0.5554], ["Sc", 0.2297, 0.871, 0.5951], ["O", 0.0062, 0.3571, 0.8437], ["Ti", 0.8621, 0.9904, 0.6402], ["Ti", 0.4705, 0.5622, 0.7089], ["O", 0.1411, 0.1246, 0.7005], ["O", 0.2297, 0.7198, 0.7864], ["Ti", 0.8503, 0.3379, 0.8373], ["O", 0.8978, 0.9884, 0.523], ["O", 0.8915, 0.4131, 0.5156], ["O", 0.2728, 0.733, 0.8987], ["Ti", 0.9626, 0.8156, 0.8421], ["O", 0.4195, 0.9989, 0.5216], ["O", 0.2702, 0.0059, 0.8699], ["O", 0.5799, 0.6415, 0.505], ["Sc", 0.5638, 0.8911, 0.8322], ["Ti", 0.613, 0.4936, 0.5817], ["O", 0.1689, 0.7764, 0.5459], ["Sc", 0.8495, 0.9152, 0.7379], ["O", 0.6393, 0.1901, 0.8118], ["Ti", 0.1474, 0.1273, 0.9188], ["Sc", 0.7348, 0.2583, 0.9368], ["O", 0.1112, 0.8099, 0.8589], ["O", 0.9892, 0.6004, 0.5362]]}, "definitions": "The barrier for holes is the channel's valence edge less the insulator's, and that for electrons is the insulator's conduction edge less the channel's. By our own rule, the glass's valence edge passes over one filled level for every 20 anions, which in oxides usually puts it 0.2 to 0.7 eV under the highest, and with nitrogen can put it further. Its conduction edge passes over up to as many empty levels that are spread over fewer than ten atoms.", "run_times": ["r²SCAN and HSE06 on the channel's crystal in our DFT code (8 atoms): 52 s on 16 vCPUs (AMD EPYC).", "melt, quench and vibrations of the glass with PET-MAD, 6 runs (116 atoms): 2,890 to 3,212 s each on 4 vCPUs (AMD EPYC).", "r²SCAN relaxation of the glass in our DFT code, 6 runs (116 atoms): 188 to 432 s each on 16 vCPUs (AMD EPYC, Intel Xeon).", "levels of the glass in our DFT code, once with HSE06 and twice with dielectric-dependent PBE0, 6 runs (116 atoms): 326 to 582 s each on 16 vCPUs (AMD EPYC, Intel Xeon).", "melt and quench of the insulator on the channel with PET-MAD, 10 runs (245 atoms): 967 to 2,155 s each on 16 vCPUs (AMD EPYC).", "r²SCAN relaxation of the stack in our DFT code, 10 runs (245 atoms): 308 to 577 s each on 16 vCPUs (AMD EPYC, Intel Xeon)."]}